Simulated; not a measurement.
{"formula": "YMgRh", "space_group": "Pnma", "property": "Bader charges", "method": {"name": "r²SCAN, with Bader's analysis of the density", "program": "our DFT code", "known_error": "In our tests on over 100 crystals, our DFT code's and VASP's mean charges of an element differed by 0.01 e in the median, and by about 0.3 e at most, in perchlorates, where our DFT code's match a calculation with all the electrons."}, "notes": ["A Bader charge is not an oxidation state: in a salt it's usually smaller, and in an alloy it also counts how the atoms share the space.", "Our own script averages the atoms' charges, and gives any maximum of the density on a bond between two like atoms of a non-metal or metalloid to those atoms.", "Electrons between the atoms, as in an electride, count as an atom's unless the density has a maximum there."], "caution": "The crystal's structure or ground state is in some doubt; see the notes after the results.", "values": {"mean_charges_e": {"Y": 1.57, "Mg": 1.41, "Rh": -2.98}, "mean_basin_volumes_Å3": {"Y": 16.6, "Mg": 7.2, "Rh": 37.9}}, "structure": {"cell": {"a": 7.057, "b": 4.094, "c": 8.539}, "sites": [["Y", "4c", 0.0362, 0.25, 0.176], ["Mg", "4c", 0.1362, 0.25, 0.5574], ["Rh", "4c", 0.252, 0.25, 0.8689]], "relaxed_in": "r²SCAN", "starting_structure": "a calculated one from the Alexandria database"}, "ground_state": {"method": "r²SCAN", "program": "our DFT code", "energy_above_hull_meV_per_atom": 0, "magnetic_order": "none"}, "notes_on_the_results": {"notes": ["The remaining notes are on the crystal's structure and ground state.", "Learned potentials relaxed some other structures of this formula and put them higher, and DFT didn't calculate them, so one may still be lower."]}, "run_times": {"this_property": ["Our DFT code, r²SCAN single point with Bader charges (12 atoms, 360 k-points): 11 s on 16 vCPUs (AMD EPYC)."]}}